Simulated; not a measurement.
{"formula": "Ag2CdSnS4", "space_group": "Pm", "property": "Seebeck coefficient against doping and temperature", "of": {"carriers": "electrons"}, "method": {"name": "Boltzmann equation at a constant relaxation time, on r²SCAN's bands with spin–orbit coupling and without rVV10", "program": "The DFT code and BoltzTraP2 26.3.1", "known_error": "In our tests on six undoped semimetals at 300 K, it had the wrong sign in four, and missed the measured coefficients by 9 to 177 μV/K. In later tests with the DFT code on ScAs and WSi₂, whose bands overlap by over 1 eV, it had the right signs, and missed their small coefficients by up to 7 μV/K. In our tests on 18 doped crystals with gaps under 1 eV in r²SCAN, it missed 76 measured coefficients by 24 μV/K in the median, and nine in ten by under 100."}, "notes": ["BoltzTraP2 interpolated the bands from 290 k-points that symmetry leaves distinct, and misses further points near the edges by about 2 meV.", "The undoped values hang on the gap, and the coefficient above all on the assumption that electrons and holes have the same relaxation time.", "Each mass is that of one parabolic band with as many electrons and the same conductivity or Seebeck coefficient. Those are of the electrons alone, and count the undoped crystal's own among them.", "The values without an axis are for grains of all orientations side by side. In so low a symmetry the axes are the conductivity's principal ones, which are found anew at each doping and temperature.", "While one sign of carrier conducts, the coefficient depends on how the relaxation time changes with energy, and not on its length. The second set of values has scattering in proportion to the density of states, which in doped crystals missed measurements by more, nearly always falling short, and sometimes had the wrong sign.", "Doping only moves the Fermi level in the static crystal's bands, which is crude at 10²¹ per cm³. Phonon drag and polarons are left out, and whether the crystal can be so doped or so heated isn't calculated.", "The remaining notes are on the crystal's structure and ground state.", "r²SCAN+rVV10 puts Cu's and Ag's filled d levels too high, so such a compound's gap is typically 0.6 to 1.1 eV too narrow, and can close."], "caution": "Some of these results are doubtful; see the notes after them.", "values": {"net_doping_per_cm3": [1e+18, 1e+19, 1e+20, 1e+21], "seebeck_coefficient_microvolt_per_K": {"300 K": [-32, -68, -40, null], "600 K": [-40, -58, -82, null], "900 K": [-52, -60, -104, null]}, "seebeck_coefficient_with_scattering_by_density_of_states_microvolt_per_K": {"300 K": [-73, -43, 0, null], "600 K": [-59, -51, -6, null], "900 K": [-51, -48, -19, null]}, "seebeck_coefficient_by_axis_microvolt_per_K": {"best conducting": {"300 K": [-3, -52, -46, null], "600 K": [-22, -44, -96, null], "900 K": [-58, -68, -125, null]}, "second": {"300 K": [-67, -85, -32, null], "600 K": [-53, -66, -65, null], "900 K": [-35, -43, -84, null]}, "third": {"300 K": [-73, -89, -35, null], "600 K": [-72, -83, -66, null], "900 K": [-55, -60, -66, null]}}, "conductivity_over_relaxation_time_1e18_per_ohm_m_s": {"300 K": [1.2, 1.6, 7.4, null], "600 K": [2.8, 3.0, 7.1, null], "900 K": [4.8, 4.9, 7.5, null]}, "conductivity_over_relaxation_time_by_axis_1e18_per_ohm_m_s": {"best conducting": {"300 K": [2.1, 2.5, 11, null], "600 K": [4.4, 4.6, 11, null], "900 K": [7.9, 8.1, 13, null]}, "second": {"300 K": [0.93, 1.4, 6.0, null], "600 K": [2.2, 2.4, 5.5, null], "900 K": [3.6, 3.7, 5.4, null]}, "third": {"300 K": [0.66, 0.97, 4.9, null], "600 K": [1.7, 1.8, 4.5, null], "900 K": [2.9, 3.0, 4.4, null]}}, "undoped_seebeck_coefficient_microvolt_per_K": {"300 K": -25, "600 K": -38, "900 K": -50}, "undoped_seebeck_coefficient_with_scattering_by_density_of_states_microvolt_per_K": {"300 K": -76, "600 K": -60, "900 K": -52}, "undoped_seebeck_coefficient_by_axis_microvolt_per_K": {"best conducting": {"300 K": 5, "600 K": -19, "900 K": -57}, "second": {"300 K": -62, "600 K": -51, "900 K": -34}, "third": {"300 K": -68, "600 K": -70, "900 K": -55}}, "undoped_conductivity_over_relaxation_time_1e18_per_ohm_m_s": {"300 K": 1.2, "600 K": 2.8, "900 K": 4.8}, "undoped_conductivity_over_relaxation_time_by_axis_1e18_per_ohm_m_s": {"best conducting": {"300 K": 2.1, "600 K": 4.4, "900 K": 7.9}, "second": {"300 K": 0.91, "600 K": 2.2, "900 K": 3.6}, "third": {"300 K": 0.64, "600 K": 1.6, "900 K": 2.9}}, "undoped_carriers_of_each_sign_per_cm3": {"300 K": 6.5e+18, "600 K": 2.2e+19, "900 K": 5e+19}, "fermi_level_above_the_conduction_band_bottom_eV": {"300 K": [0.04, 0.07, 0.27, null], "600 K": [0.08, 0.1, 0.25, null], "900 K": [0.13, 0.13, 0.23, null]}, "conductivity_mass_in_electron_masses": {"300 K": [0.2, 0.22, 0.38, null], "600 K": [0.28, 0.29, 0.4, null], "900 K": [0.38, 0.38, 0.45, null]}, "seebeck_mass_in_electron_masses": {"300 K": [0.18, 0.18, 0.29, null], "600 K": [0.22, 0.23, 0.32, null], "900 K": [0.3, 0.31, 0.37, null]}, "highest_power_factor_over_relaxation_time_1e10_W_per_m_K2_s": {"300 K": 2.6, "600 K": 8.4, "900 K": 15}, "doping_at_that_power_factor_per_cm3": {"300 K": 4e+20, "600 K": 5e+20, "900 K": 5e+20}, "seebeck_coefficient_at_that_power_factor_microvolt_per_K": {"300 K": -35, "600 K": -61, "900 K": -84}, "with_a_coefficient_of_at_least_100_microvolt_per_K": {"highest_power_factor_over_relaxation_time_1e10_W_per_m_K2_s": {"900 K": 13}, "doping_at_that_power_factor_per_cm3": {"900 K": 2e+20}, "seebeck_coefficient_at_that_power_factor_microvolt_per_K": {"900 K": -100}}, "gap_of_these_bands_eV": 0.0}, "structure": {"cell": {"a": 6.756, "b": 3.995, "c": 7.219, "beta": 90.7}, "sites": [["Ag", "1a", 0, 0, 0], ["Ag", "1a", 0.491, 0, 0.6425], ["Cd", "1b", 0.031, 0.5, 0.5037], ["Sn", "1b", 0.5033, 0.5, 0.1746], ["S", "1a", 0.1285, 0, 0.6801], ["S", "1a", 0.626, 0, -0.0035], ["S", "1b", 0.1512, 0.5, 0.17], ["S", "1b", 0.6471, 0.5, 0.4773]], "relaxed_in": "r²SCAN+rVV10", "starting_structure": "a calculated one from the Materials Project"}, "ground_state": {"method": "r²SCAN+rVV10", "program": "dft", "energy_above_hull_meV_per_atom": 74, "magnetic_order": "none"}, "notes_on_the_results": {"notes": ["The undoped crystal's own electrons and holes change the coefficient by 10 μV/K or more up to 10¹⁹ per cm³ at 300 K, up to 10¹⁹ at 600 K and up to 10²⁰ at 900 K, and the second set's often at heavier doping and lower temperature too. Those values hang on the gap, and on giving electrons and holes the same relaxation time. r²SCAN can close a real gap. HSE06 gives these bands a gap of 0.41 eV.", "The bands have next to no gap or overlap, against a gap or overlap of under 0.05 eV without spin–orbit coupling. A narrow gap or an overlap can change much with the method, and these results with it.", "Within 0.3 eV of their bottom, the conduction bands have minima at Γ (one valley).", "If the real crystal has a gap, even HSE06 may leave it too narrow or closed, since the structure was relaxed without one, which can move the bonds that set it.", "A null Seebeck coefficient at one doping is where the Fermi level would lie over 0.5 eV beyond the gap, which wasn't calculated.", "The highest power factor is sought among the dopings of 10¹⁷ to 10²¹ per cm³ that give the coefficient the carriers' own sign, and leave the Fermi level within 0.5 eV of the gap. At 300, 600 and 900 K its coefficient is under 100 μV/K in size, so the carriers' own conduction of heat would leave a poor thermoelectric.", "The remaining notes are on the crystal's structure and ground state.", "Another structure of this formula, one from OQMD in space group Pc, lies 68 meV per atom below the crystal."]}, "run_times": {"this_property": ["r²SCAN single point, 2 runs (8 atoms): 8 s (48 k-points) and 40 s (450 k-points) on 4 vCPUs (Intel Xeon).", "r²SCAN single point with band energies, 3 runs (8 atoms, 224 k-points): from 33 s (bands at 337 k-points) to 1.7 min (bands at 1,045 k-points) on 4 vCPUs (Intel Xeon), summing to 3.0 min.", "r²SCAN+SOC single point with band energies, 4 runs (8 atoms, 252 k-points): from 21 s (bands at 64 k-points) to 36 s (bands at 119 k-points) on 16 vCPUs (AMD EPYC), summing to 1.9 min.", "BoltzTraP2, band interpolation and Boltzmann transport (8 atoms, 12 bands, 290 irreducible k-points): 20 s on 4 vCPUs (AMD EPYC).", "BoltzTraP2, band interpolation and search for valleys (8 atoms, 12 bands, 290 irreducible k-points): 16 s on 4 vCPUs (AMD EPYC).", "Together these used 48 vCPU-minutes."]}}